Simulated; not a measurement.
{"formula": "Ti2ZnN", "space_group": "R-3m", "property": "core-level shift in X-ray photoemission", "of": {"line": "Zn 2p", "reference": "zinc, in space group 194"}, "method": {"name": "r²SCAN without spin–orbit coupling, with a core electron lifted to the Fermi level on one atom in a supercell of 64 atoms, and the valence electrons relaxed (ΔSCF). Our own script subtracts the reference crystal's result", "program": "VASP 6.6.1", "known_error": "In our tests on 43 lines of metals it missed the measured shifts by 0.3 eV on average, and Pd's and Pt's in intermetallics were about 0.6 too high."}, "notes": ["A positive shift is a higher binding energy than the reference's. The initial-state part is from the level's depth in the ground state, and the screening part is positive where the hole is screened less well than in the reference. Satellites, vibrations and surfaces are left out.", "The level's depth is from the crystal's own cell, and the screening part from two runs of the supercell with the same settings, with the hole and without. There the hole's atom is a species of its own, and the others may have softer PAW files.", "The reference was calculated at its measured structure."], "structure": {"cell": {"a": 2.995, "c": 19.947}, "sites": [["Ti", "6c", 0, 0, 0.2237], ["Zn", "3a", 0, 0, 0], ["N", "3b", 0, 0, 0.5]], "relaxed_in": "r²SCAN", "starting_structure": "a calculated one from the Alexandria database"}, "values": {"binding_energy_from_the_fermi_level_eV": 1021.08, "binding_energy_shift_eV": -0.72, "initial_state_part_eV": -0.59, "screening_part_eV": -0.13, "counted_from": "the Fermi level", "reference_counted_from": "the Fermi level"}, "ground_state": {"method": "r²SCAN", "program": "our DFT code", "energy_above_hull_meV_per_atom": 41, "magnetic_order": "none"}, "notes_on_the_results": {"notes": ["The remaining notes are on the crystal's structure and ground state.", "The crystal lies 41 meV per atom above another structure of this formula, one from the Materials Project in space group Cmcm."]}, "run_times": {"this_property": ["VASP, r²SCAN ground state with its core levels, 2 runs: 24 s (2 atoms, 8,750 k-points) and 1.7 min (4 atoms, 5,324 k-points) on 16 vCPUs (AMD EPYC).", "VASP, r²SCAN ΔSCF core-level binding energy from a ground state and a core-hole run, 2 runs: 4.3 min (36 atoms, 4×4×4 k-mesh) and 32 min (64 atoms, 32 k-points) on 16 vCPUs (AMD EPYC).", "Together these used 10 vCPU-hours.", "Its runs, timed or not, include those on its reference."]}}